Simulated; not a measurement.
{"formula": "Co3Ga7", "space_group": "Im-3m", "property": "electric field gradients and quadrupole couplings", "method": {"name": "r²SCAN", "program": "dft", "known_error": "In our tests on 74 crystals, none a known magnet or with a U, 83 quadrupole couplings lay typically 10% from the measured ones, but small ones can be far off, and in four salts with nearly degenerate d orbitals Fe's Mössbauer splittings were mostly 1.6 to 3 times too large."}, "notes": ["The gradients are for atoms at rest. Vzz is the tensor's principal value of largest size. A coupling is the size of eQVzz/h, for the isotope's tabulated quadrupole moment Q (Stone, IAEA, INDC(NDS)-0833, 2021). A site's number counts its element's sites in the structure's order.", "The remaining notes are on the crystal's structure and ground state.", "r²SCAN puts the magnetic metals Cr, Fe and Co too low in energy beside many of their compounds, so one that has been made can seem unstable, most of all where that element is among its competing phases.", "r²SCAN can give a metal moments that are too large, or that the real one lacks, and can choose the wrong order."], "caution": "Some of these results are doubtful; see the notes after them.", "values": {"sites": {"Co": {"Vzz_1e21_V_per_m2": 1.88, "asymmetry": 0.0, "isotope": "59Co", "quadrupole_coupling_size_MHz": 19.1, "highest_NQR_line_MHz": 4.1}, "Ga1": {"Vzz_1e21_V_per_m2": -18.5, "asymmetry": 0.07, "Vzz_axis": "along ⟨100⟩", "isotope": "69Ga", "quadrupole_coupling_size_MHz": 76.5, "highest_NQR_line_MHz": 38.3}, "Ga2": {"Vzz_1e21_V_per_m2": 6.91, "asymmetry": 0.15, "Vzz_axis": "along ⟨111⟩ (towards a neighbouring Ga)", "isotope": "69Ga", "quadrupole_coupling_size_MHz": 28.6, "highest_NQR_line_MHz": 14.3}}}, "structure": {"cell": {"a": 8.374}, "sites": [["Co", "12e", 0.3558, 0, 0], ["Ga", "12d", 0.25, 0, 0.5], ["Ga", "16f", 0.1582, 0.1582, 0.1582]], "relaxed_in": "r²SCAN", "starting_structure": "a calculated one from the Alexandria database"}, "ground_state": {"method": "r²SCAN", "program": "dft", "energy_above_hull_meV_per_atom": 105, "magnetic_order": "antiferromagnetic"}, "notes_on_the_results": {"notes": ["By Löwdin's projections, Ga1's p orbital along the axis of Vzz holds 0.90 electrons, and the two across it 0.53 each on average; Ga2's p orbital along the axis of Vzz holds 0.63 electrons, and the two across it 0.76 each on average. These counts move charge from anions to cations, so they compare only between sites with like neighbours, and to about 0.03 electron. In our tests such counts followed large changes of a gradient, but not always those of about 10%.", "At Co, a coarser mesh of k-points may change the gradient by up to a quarter, or by 0.04 × 10²¹ V/m² where it is small.", "The gradients are those of the magnetic state, whose order, uneven filling of the orbitals or slight distortion can give a site a gradient or an asymmetry that the structure's symmetry forbids. Where it makes a site's atoms differ, the largest is given. Vzz runs from −0.80 to +1.88 at Co. An NQR line leaves out the hyperfine field of that order, which would split it.", "The remaining notes are on the crystal's structure and ground state.", "In its magnetic order, a distortion strains the crystal by up to 0.3% and shifts atoms by up to 0.04 Å, which is averaged out in the structure that is given."]}, "run_times": {"this_property": ["r²SCAN single point with electric field gradients, 2 runs (40 atoms, spin-polarised): 69 s (5×5×5 k-mesh) and 87 s (180 k-points) on 16 vCPUs (AMD EPYC).", "r²SCAN single point (40 atoms, 256 k-points, spin-polarised): 3.2 min on 16 vCPUs (AMD EPYC).", "Together these used 93 vCPU-minutes."]}}